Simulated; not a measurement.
{"formula": "Rb2IF5", "space_group": "P-1", "property": "effective masses", "method": {"name": "r²SCAN without spin–orbit coupling or phonons, as the bare bands' conductivity masses, averaged over each edge's carriers at 300 K", "program": "The DFT code and BoltzTraP2 26.3.1"}, "notes": ["A carrier's mass is the harmonic mean over directions.", "The distance to the next band is the least at one k-point, among the states within 0.1 eV of the edge.", "Values are capped at 50 mₑ. A heavier mass is only rough, and the interpolation's noise can make it far too light.", "Coordinates of k are in the reciprocal axes of the conventional cell.", "The remaining notes are on the crystal's structure and ground state.", "The gap of a halide in r²SCAN is typically 25 to 35% too narrow, by our tests."], "caution": "Some of these results are doubtful; see the notes after them.", "structure": {"cell": {"a": 4.013, "b": 6.881, "c": 6.907, "alpha": 108.09, "beta": 92.04, "gamma": 101.15}, "sites": [["Rb", "2i", 0.4485, 0.3243, 0.6463], ["I", "1a", 0, 0, 0], ["F", "1g", 0, 0.5, 0.5], ["F", "2i", 0.1836, 0.9789, 0.2717], ["F", "2i", 0.3168, 0.2821, 0.0446]], "relaxed_in": "r²SCAN", "starting_structure": "a calculated one from the Alexandria database"}, "values": {"electron_mass_mₑ": 5.6, "electron_masses_by_direction_mₑ": {"at 11° from [110]": 4.1, "at 4° from [101]": 5.6, "at 7° from [1−1−1]": 8.7}, "electron_density_of_states_mass_mₑ": 7.7, "effective_density_of_conduction_states_at_300_K_per_cm3": 5.4e+20, "conduction_bottom_at": "near k = (0.33, 0.12, 0.29)", "distance_to_the_next_conduction_band_eV": 0.26, "hole_mass_mₑ": 8.5, "hole_masses_by_direction_mₑ": {"at 7° from [1−1−1]": 5.6, "at 31° from [111]": 6.2, "at 8° from [01−1]": "over 50"}, "hole_density_of_states_mass_mₑ": 8.4, "effective_density_of_valence_states_at_300_K_per_cm3": 6.1e+20, "valence_top_at": "Γ", "distance_to_the_next_valence_band_eV": 0.25}, "ground_state": {"method": "r²SCAN", "program": "dft", "energy_above_hull_meV_per_atom": 67, "magnetic_order": "none"}, "notes_on_the_results": {"notes": ["Holes, whose edge lies at Γ: 5.58 mₑ at 7° from [1−1−1], 6.19 at 31° from [111] and 85 at 8° from [01−1], with a harmonic mean of 8.51. Their density-of-states mass, with all bands and valleys, is 8.37 mₑ. At the edge's own wavevector, the next band lies 0.41 eV lower. Among the states within 0.1 eV of the edge, that vertical distance falls to about 0.25 eV."], "on_the_method": {"known_error": "We have no test on bands as narrow as its electrons' and holes', whose masses depend strongly on the functional, and whose real carriers often hop as small polarons."}}, "run_times": {"this_property": ["r²SCAN single point with band energies, 4 runs (8 atoms, 60 k-points): from 7 s (bands at 152 k-points) to 14 s (bands at 320 k-points) on 16 vCPUs (Intel Xeon), summing to 45 s.", "r²SCAN single point with band energies, 2 runs (8 atoms, 60 k-points): 9 s (bands at 1 k-point) and 14 s (bands at 95 k-points) on 4 vCPUs (Intel Xeon).", "BoltzTraP2, band interpolation and Boltzmann transport (8 atoms, 6 bands, 496 irreducible k-points): 9 s on 4 vCPUs (AMD EPYC).", "Together these used 14 vCPU-minutes."]}}